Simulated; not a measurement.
{"material": "amorphous Si₁₆Ge₈S₄₉.₄Se₂₆.₆", "family": "chalcogenide glasses", "design": {"Ge": 8, "As": 0, "Sb": 0, "Si": 16, "Ga": 0, "chalcogens": {"S": 65, "Se": 35}}, "nominal_atomic_percent": {"Si": 16, "Ge": 8, "S": 49.4, "Se": 26.6}, "method": "A learned potential (a NEP fitted to r²SCAN-D3) cooled 16 melts of about 400 atoms from 1400 K at 0.5 K/ps in LAMMPS. The melts were cooled under 0.1 GPa, which was then released. The densities and neighbours are the potential's, at 300 K, over the 16 that stayed amorphous. The mean coordination counts an atom's neighbours, which lie within 1.18 times the sum of the covalent radii. The neighbours are counted in the same way. The rest are means over small cells, which the potential quenched faster. r²SCAN-D3 in the DFT code relaxed the atoms without spin, in a cell whose volume the potential had set, and HSE06 was run on the result. A gap lies between a cell's highest filled and lowest empty levels at Γ. The gap without tail states leaves about four orbitals per hundred atoms out of each band. The formation energy is from the elements' crystals, with no correction. The quench is many orders of magnitude faster than any real melt's, and the glass has no hydrogen or pores, so a deposited film may be denser or lighter. This composition may crystallise or unmix when it is really melted. In tests r²SCAN-D3 lowered the potential's resting cells by 20 to 75 meV/atom, so the potential's structures are approximate.", "check_against_measurements": {"summary": "This method's density was compared with 44 bulk chalcogenide glasses. It was 5% low on average and 12% low at worst, and a change between any two was off by 4.4% (root mean square). Between like glasses of one series it did no better than keeping the volume of an atom constant. The error follows the composition, for a reason that is unchecked. Ge–As–Se glasses with at most 25% Ge and at least 60% Se were 6 to 10% too light and GeS₂ 12%, while selenides with 33 to 40% Ge were within 2%, glasses with Ga within about 3%, and tellurides 0 to 5% too light. The number density is the same quantity over the known mean mass, so it has the same errors. No deposited film was compared, and nor was any gap, formation energy or coordination number.", "properties": {"density": {"bar": "met", "least_change_taken_as_resolved": "13%"}, "number density": {"bar": "met", "least_change_taken_as_resolved": "13%"}}}, "density_g_per_cm3": {"mean": 2.458, "standard_error": 0.009}, "atoms_per_nm3": {"mean": 31.399, "standard_error": 0.119}, "mean_coordination": {"mean": 2.492, "standard_error": 0.002}, "formation_energy_ev_per_atom": {"mean": -0.325, "standard_error": 0.005}, "r2scan_gap_ev": {"mean": 1.232, "standard_error": 0.323}, "r2scan_gap_without_tail_states_ev": {"mean": 2.433, "standard_error": 0.015}, "hse06_gap_ev": {"mean": 1.757, "standard_error": 0.451}, "hse06_gap_without_tail_states_ev": {"mean": 3.142, "standard_error": 0.013}, "each_glass_density_g_per_cm3": [2.468, 2.507, 2.42, 2.422, 2.478, 2.475, 2.437, 2.491, 2.48, 2.436, 2.421, 2.384, 2.475, 2.503, 2.432, 2.503], "neighbours": {"Ge": {"Ge": {"number": 0.012, "distance_angstrom": 2.8}, "Si": {"number": 0.021, "distance_angstrom": 2.688}, "S": {"number": 2.594, "distance_angstrom": 2.241}, "Se": {"number": 1.406, "distance_angstrom": 2.366}}, "Si": {"Ge": {"number": 0.011, "distance_angstrom": 2.688}, "Si": {"number": 0.041, "distance_angstrom": 2.582}, "S": {"number": 3.389, "distance_angstrom": 2.137}, "Se": {"number": 0.611, "distance_angstrom": 2.28}}, "S": {"Ge": {"number": 0.42, "distance_angstrom": 2.241}, "Si": {"number": 1.098, "distance_angstrom": 2.137}, "S": {"number": 0.201, "distance_angstrom": 2.048}, "Se": {"number": 0.282, "distance_angstrom": 2.227}}, "Se": {"Ge": {"number": 0.423, "distance_angstrom": 2.366}, "Si": {"number": 0.368, "distance_angstrom": 2.28}, "S": {"number": 0.523, "distance_angstrom": 2.227}, "Se": {"number": 0.691, "distance_angstrom": 2.362}}}, "small_cells": {"asked": 6, "relaxed": 6, "with_hse06": 6, "whose_relaxation_ended_early": 0, "with_crystalline_order": 0}, "run_times": ["a learned potential's quench at 0.5 K/ps in LAMMPS, 4 melts to a run, 4 runs (399 to 401 atoms): 3,884 to 4,084 s each on 4 vCPUs (Intel Xeon).", "a learned potential's quench of 6 small cells in LAMMPS (79 atoms): 173 s on 4 vCPUs (AMD EPYC).", "r²SCAN-D3 relaxation, 6 runs (79 to 83 atoms): 74 to 192 s each on 16 vCPUs (AMD EPYC).", "r²SCAN-D3 single point, 6 runs (79 to 83 atoms): 7 to 29 s each on 16 vCPUs (AMD EPYC, Intel Xeon).", "HSE06 single point, 6 runs (79 to 83 atoms): 19 to 78 s each on 16 vCPUs (AMD EPYC, Intel Xeon)."]}